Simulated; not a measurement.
{"formula": "TaPt9Zn2", "space_group": "P4/mmm", "property": "plasma frequency and Fermi velocity", "method": {"name": "r²SCAN", "program": "The DFT code and BoltzTraP2 26.3.1", "known_error": "In our tests on 28 metals, its plasma frequencies missed the measured ones by 13% in the median and were mostly too high, most of all in the magnets Fe and FeSn, at 1.7 and 2.6 times the measured."}, "notes": ["BoltzTraP2 interpolated the bands from 760 irreducible k-points. The sums over the Fermi surface are at 300 K, without spin–orbit coupling. The plasma frequency is Drude's, unscreened. All electrons are taken to have one mean free path λ, which isn't calculated. Correlations that make electrons heavier are left out."], "values": {"plasma_frequency_eV": 4.05, "rms_fermi_velocity_1e5_m_per_s": 3.76, "resistivity_times_mean_free_path_1e-16_ohm_m2": 12.6, "lowest_plasma_frequency_eV": 3.49, "highest_plasma_frequency_eV": 4.3, "resistivity_times_mean_free_path_along_best_axis_1e-16_ohm_m2": 11.0, "resistivity_times_mean_free_path_along_worst_axis_1e-16_ohm_m2": 17.9}, "structure": {"cell": {"a": 3.929, "c": 11.694}, "sites": [["Ta", "1a", 0, 0, 0], ["Pt", "1c", 0.5, 0.5, 0], ["Pt", "2e", 0, 0.5, 0.5], ["Pt", "2h", 0.5, 0.5, 0.3339], ["Pt", "4i", 0, 0.5, 0.1662], ["Zn", "2g", 0, 0, 0.3402]], "relaxed_in": "r²SCAN", "starting_structure": "a calculated one from the Alexandria database"}, "ground_state": {"method": "r²SCAN", "program": "dft", "energy_above_hull_meV_per_atom": 1, "magnetic_order": "none"}, "notes_on_the_results": {"notes": ["The plasma frequency is 4.30 eV in the ab plane and 3.49 along c, with a root mean square of 4.05. On their own k-mesh, these sums have 0.67 states per eV and atom at the Fermi level.", "The resistivity times λ is 11.0 × 10⁻¹⁶ Ω m² in the ab plane and 17.9 along c, with a harmonic mean of 12.6."]}, "run_times": {"this_property": ["r²SCAN single point with band energies (12 atoms, 256 k-points, bands at 56 k-points): 21 s on 4 vCPUs (AMD EPYC).", "r²SCAN single point with band energies, 6 runs (12 atoms, 256 k-points): from 12 s (bands at 126 k-points) to 28 s (bands at 320 k-points) on 16 vCPUs (AMD EPYC), summing to 2.1 min.", "BoltzTraP2, band interpolation and Boltzmann transport, 4 runs (12 atoms): from 4 s (11 bands, 56 irreducible k-points) to 8 s (10 bands, 760 irreducible k-points) on 4 vCPUs (AMD EPYC), summing to 22 s.", "Together these used 37 vCPU-minutes."]}}